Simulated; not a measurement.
{"formula": "CsAgBaCl4", "space_group": "P2_1/m", "property": "refractive index and optical absorption", "method": {"name": "r²SCAN+rVV10 by independent particles, moved to HSE06's gap, without excitons, local fields, phonons or spin–orbit coupling", "program": "dft", "known_error": "In our tests on 54 crystals with direct gaps over 1.2 eV, it missed the refractive index measured below the gap by 3% on average, while Abbe numbers were about a quarter too high, and absorption near the edge was often only half the measured."}, "notes": ["The onsets rest on HSE06's gap, which is too narrow in such halides, and leave out excitons, which lower a real edge and so take back part of that error. In our tests on five, that gap lay from 1.5 eV under the measured edge of absorption to 0.3 above it.", "The remaining notes are on the crystal's structure and ground state.", "r²SCAN+rVV10 puts Cu's and Ag's filled d levels too high, so such a compound's gap is typically 1 to 2 eV too narrow, and can close."], "structure": {"cell": {"a": 7.157, "b": 6.921, "c": 9.454, "beta": 109.96}, "sites": [["Cs", "2e", 0.2588, 0.25, 0.4411], ["Ag", "2e", 0.7314, 0.25, 0.8031], ["Ba", "2e", 0.2605, 0.25, 0.9436], ["Cl", "2e", 0.9225, 0.25, 0.63], ["Cl", "2e", 0.9306, 0.25, 0.0863], ["Cl", "4f", 0.4697, 0.5126, 0.7802]], "relaxed_in": "r²SCAN+rVV10", "starting_structure": "a calculated one from the Alexandria database"}, "values": {"refractive_index_at_long_wavelengths": 1.73, "electronic_permittivity": 3.0, "refractive_index_at_589_nm": 1.76, "refractive_index_at_589_nm_by_polarisation": {"along b": 1.73, "at 51° from a": 1.76, "at 31° from c": 1.78}, "birefringence_at_long_wavelengths": 0.046, "birefringence_at_589_nm": 0.05, "abbe_number": 41, "onset_of_direct_absorption_at_1_per_μm_eV": 5.1, "onset_above_band_gap_eV": 0.38, "onset_of_direct_absorption_at_10_per_μm_eV": 6.2, "direct_absorption_at_589_nm_per_μm": 0, "efficiency_of_an_ideal_solar_cell_0.5_μm_thick_by_direct_absorption_percent": 0.0}, "ground_state": {"method": "r²SCAN+rVV10", "program": "dft", "energy_above_hull_meV_per_atom": 54, "magnetic_order": "none"}, "notes_on_the_results": {"notes": ["Every transition is moved up by 0.92 eV, which makes the least direct gap 4.78 eV, as in HSE06. The band gap in HSE06 is 4.71 eV, and without phonons nothing is absorbed between the two.", "The transition across r²SCAN+rVV10's least direct gap, at Γ, is weak: its Kane energy 2|p|²/m is 0.57 eV, as a mean over polarisations. That is summed over the 2 transitions within about 0.03 eV of the lowest. The first transition at that point whose mean Kane energy is 1 eV or more lies 1.98 eV higher.", "Direct absorption that is under 1 per μm, but can still matter in a thick piece, begins at the least direct gap of 4.78 eV.", "Some polarisation reaches 1 per μm at 4.82 eV, and at 5.29 eV all of them do, a spread of 0.47 eV. The first polarisation lies along b and the last nearly perpendicular to the bc plane, 90° apart.", "Up to 12 eV, the mean ε₂, smoothed by 0.1 eV, has peaks of 1.2 at 6.5 eV, 1.8 at 7.0 eV and 5.1 at 9.1 eV."]}, "run_times": {"this_property": ["HSE06 single point with band energies (14 atoms, 18 k-points, bands at 6 k-points): 22 s on 16 vCPUs (Intel Xeon).", "r²SCAN+rVV10 single point with independent-particle optics (14 atoms, 36 k-points, 153 bands, k·p interpolation between the k-points): 1.7 min on 4 vCPUs (Intel Xeon).", "r²SCAN+rVV10 single point with independent-particle optics (14 atoms, 36 k-points, 1 k-point for the optics, 47 empty bands): 58 s on 4 vCPUs (Intel Xeon).", "Together these used 17 vCPU-minutes."]}}